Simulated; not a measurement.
{"step": "SiClOCH(CH2N(CH3)2)(CH3)* → SiOCH(CH2N(CH3)2)(CH3)* + Cl*", "face": "NiSi(010)", "about": "Part of a network of reactions for the thermal atomic layer deposition of NiSi on itself. The slab was cut from the crystal at rev-vdW-DF2's lattice (a = 5.156, b = 3.364, c = 5.600 Å), and is 6.7 Å thick, with its lowest 40% of atoms held and Ni and Si outermost. In rev-vdW-DF2 its surface energy is 16% above that of the lowest face that was tried, (111), at chemical potentials midway between those of the film's equilibria with its two neighbouring solids. In rev-vdW-DF2's tests of this slab with Cl, CO and an adatom, a finer k-mesh than the energies' moved an energy of adsorption by up to 0.01 eV (0.9%), a wider cell (where the site was the same) by 0.05 eV (3.9%), and more held layers by 0.03 eV (2.3%), where the percentages are of those energies' mean size. Large adsorbates in the wide cell also shift the top atoms sideways, by up to 0.5 Å, which those tests don't cover. ", "method": "Plane-wave PAW DFT in our DFT code. rev-vdW-DF2 made the structures and vibrations, from starts that learned potentials proposed, and r²SCAN+rVV10, optB88-vdW and RPBE are single points on those structures. optB88-vdW is close kin to rev-vdW-DF2, so their agreement shows little, and RPBE has no dispersion, so it binds large fragments too weakly. A star marks what is adsorbed. Each fragment is alone in its cell on a clean face, where a film that grows is crowded and rough. Energies are electronic, with no zero-point energy unless they say so. The slab is Ni40Si40, with its lowest 32 atoms held, in a cell of 1.16 nm² by 25 Å, with a dipole correction. Its k-mesh is 2×2 shifted for structures and 3×3 shifted for energies, which are extrapolated from a Gaussian smearing of 0.2 eV. Each energy had a search for lower electronic states. rev-vdW-DF2's also tested for a magnet, and the other methods have spin only where it found one. Wavenumbers are with the slab held still, so by the reduced mass the stretch of a bond to one of its atoms is too low, by up to about half where that atom is much the lighter. Reactants and products are each at their lowest found, and apart, from runs that aren't among those timed here. Atoms count as bonded within 1.22 times the sum of their covalent radii plus 0.1 Å, and hollows of different stacking aren't told apart.", "search": "The learned potential PET-MAD began 18 scans and 40 guesses with the bonds half made, and refined the lowest, which it also tried at 24 other places. Another learned potential climbed from 32 copies of the lowest tops. DFT tried 4 of the lowest paths, and a lower one may exist. Moves between sites and conformers are taken to be faster than the step. One calculator jumped between all these structures, which is the likely cause of any warning on its trajectory's energy.", "known_errors": ["Against 15 barriers of small molecules on Ru, Rh, Ir and NiAl, derived from measurements (three are those of functionals that match molecular beams, one of them RPBE), the mean absolute error was 0.41 eV (46% of the mean size) in rev-vdW-DF2, 0.50 (55%) in r²SCAN+rVV10, 0.35 (39%) in optB88-vdW and 0.16 (18%) in RPBE. On average rev-vdW-DF2 put the 7 from the gas 0.56 eV (77%) too low, the 5 splittings on the surface 0.29 eV (31%) too low and the 3 recombinations 0.28 eV (22%) too high. In rev-vdW-DF2, 29 differences between them of over 0.2 eV (0.87 on average) were 58% off, and 86% had the right sign. So rev-vdW-DF2 missed our pass mark (0.2 eV and 25%, with differences under 50% off and 85% right in sign). RPBE met it. Trends between faces are barely tested. No measured case had a halogen, a precursor or a large ligand, or was on Mo or a silicide.", "A random 162 steps were searched again on PET-MAD alone, about three times as hard and from another seed. In rev-vdW-DF2 its top was over 0.1 eV lower (about 14% of a typical barrier) in 24, and that much higher in 11. Only 10 of the lower ones were converged saddles that lead to the products, and those were at most 0.5 eV lower.", "As a test of the program alone, VASP made r²SCAN+rVV10 single points on the same structures for 1099 steps of smaller fragments without spin. Its barriers differed from our DFT code's by a mean 0.004 eV (0.6% of their mean size), and by at most 0.03."], "outcome": "The top is a saddle that was converged on DFT's forces, with a negative curvature along its mode. DFT relaxations from its two sides gave the structures before and after it. Those could stop at 0.05 eV/Å, so either may be a shelf and no true minimum.", "top_above_the_reactants_eV": {"rev-vdW-DF2": 0.36, "r²SCAN+rVV10": 0.42, "optB88-vdW": 0.37, "RPBE": 0.4, "range": "0.06 eV, 15% of their mean size (0.06 eV without RPBE)"}, "reaction_energy_eV": {"rev-vdW-DF2": -0.17, "r²SCAN+rVV10": -0.15, "optB88-vdW": -0.11, "RPBE": -0.34, "range": "0.23 eV, 119% of their mean size (0.06 eV without RPBE)", "signs": "agree"}, "rates": {"about": "By transition-state theory, at kT/h over the highest in free energy of the top and the two sides, with no tunnelling, diffusion or count of equivalent paths. Where two fragments meet, a constant is per site, and is to be multiplied by both coverages. The adsorbate's atoms vibrate harmonically on a rigid slab, with imaginary modes and those under 50 cm⁻¹ raised to that, which understates the entropy of what is loosely bound.", "°C": [200, 300, 400], "forward": {"rev-vdW-DF2_zero_point_change_to_the_top_eV": -0.01, "rev-vdW-DF2_prefactor_over_the_top_at_300_°C_per_s": "2.4e+12", "log10_rate_constant_per_s": {"rev-vdW-DF2": [8.6, 9.3, 9.8], "r²SCAN+rVV10": [7.9, 8.7, 9.3], "optB88-vdW": [8.4, 9.1, 9.6], "RPBE": [8.2, 8.9, 9.5], "range": [0.7, 0.6, 0.5], "range_without_RPBE": [0.7, 0.6, 0.5]}}, "backward": {"rev-vdW-DF2_zero_point_change_to_the_top_eV": -0.01, "rev-vdW-DF2_prefactor_over_the_top_at_300_°C_per_s": "1.0e+12", "log10_rate_constant_per_s": {"rev-vdW-DF2": [6.5, 7.4, 8.1], "r²SCAN+rVV10": [6.0, 7.0, 7.8], "optB88-vdW": [7.0, 7.9, 8.5], "RPBE": [4.3, 5.6, 6.6], "range": [2.7, 2.3, 1.9], "range_without_RPBE": [1.0, 0.9, 0.7]}}}, "in_rev-vdW-DF2": {"apart": {"SiClOCH(CH2N(CH3)2)(CH3)*": "N to 1 Si; Si to 2 Si", "SiOCH(CH2N(CH3)2)(CH3)*": "N to 1 Si; Si to 2 Ni and 2 Si", "Cl*": "Cl to 1 Si"}, "along_the_path": {"before": {"eV_against_the_top_on_the_structures_mesh": -0.28, "parting_Si20–Cl21_Å": 2.27, "bonded": "N to 1 Si; Si to 2 Ni and 1 Si; Cl to 1 Ni"}, "top": {"eV_against_the_top_on_the_structures_mesh": 0.0, "parting_Si20–Cl21_Å": 3.25, "bonded": "N to 1 Si; Si to 2 Ni and 1 Si; Cl to 1 Ni"}, "after": {"eV_against_the_top_on_the_structures_mesh": 0.0, "parting_Si20–Cl21_Å": 3.38, "bonded": "N to 1 Si; Si to 2 Ni and 1 Si; Cl to 2 Ni"}}, "at_the_top": {"bonds_to_the_slab_Å": {"N10–Si(s)": [2.14], "Si20–Ni(s)": [2.16, 2.34], "Si20–Si(s)": [2.34], "Cl21–Ni(s)": [2.24]}, "own_bonds_Å": {"C1–C5": 1.52, "C5–C7": 1.54, "C7–N10": 1.51, "N10–C11": 1.49, "N10–C15": 1.49, "C5–O19": 1.43, "O19–Si20": 1.67}, "bader_charge_e": -0.21, "bader_charges_e": {"C1": 0.03, "C5": 0.49, "C7": 0.26, "N10": -1.07, "C11": 0.27, "C15": 0.27, "O19": -1.33, "Si20": 1.16, "Cl21": -0.55}, "work_function_eV": {"clean": 5.01, "with_it": 4.05}, "d_band_centre_of_the_bonded_atoms_when_clean_eV": -1.77, "largest_move_of_a_slab_atom_Å": 1.47, "wavenumbers_cm-1": "22i 57 80 91 102 120 141 177 193 223 227 227 243 272 280 304 336 355 400 423 443 476 502 734 802 876 880 942 964 987 1031 1070 1087 1111 1136 1161 1202 1259 1299 1322 1353 1363 1379 1401 1407 1415 1423 1430 1435 1441 1447 2760 2892 2919 2922 2948 2967 2987 2995 3016 3020 3024 3034", "structure_Å": "C1 0.00 0.00 4.18; H2 -0.16 0.71 5.01; H3 1.08 -0.19 4.09; H4 -0.50 -0.95 4.43; C5 -0.53 0.58 2.88; H6 -0.32 -0.13 2.05; C7 -2.05 0.86 2.91; H8 -2.25 1.85 2.47; H9 -2.41 0.87 3.95; N10 -2.92 -0.12 2.16; C11 -2.65 -1.52 2.60; H12 -2.75 -1.59 3.69; H13 -1.64 -1.83 2.28; H14 -3.38 -2.19 2.13; C15 -4.33 0.20 2.52; H16 -4.47 0.04 3.60; H17 -5.01 -0.46 1.97; H18 -4.55 1.24 2.26; O19 0.19 1.79 2.63; Si20 0.26 2.49 1.12; Cl21 -0.07 5.60 2.00; Si(s) -2.52 0.08 0.07; Si(s) 2.43 2.99 0.41; Ni(s) -1.22 1.83 -0.32; Ni(s) -0.80 4.39 0.27"}}, "notes_on_the_results": {"doubts": ["The top moves an atom of the slab by 1.47 Å, so it doesn't simply lie on the face as that was cut."]}, "run_times": ["a search for a fragment's poses with the learned potential PET-MAD (101 atoms): 1,025 s on 16 vCPUs (AMD EPYC).", "a search for a step's saddles with the learned potential PET-MAD (101 atoms): 761 s on 16 vCPUs (Intel Xeon).", "rev-vdW-DF2 search for a saddle and its ends in our DFT code, with the learned potential PET-MAD choosing the steps, 2 runs (101 atoms): 461 to 705 s each on 16 vCPUs (AMD EPYC, Intel Xeon).", "rev-vdW-DF2 relaxation of a slab in our DFT code (80 atoms): 40 s on 16 vCPUs (Intel Xeon).", "rev-vdW-DF2 single point on a slab in our DFT code, with a search for lower electronic states, 3 runs (80 to 101 atoms): 38 to 545 s each on 16 vCPUs (Intel Xeon).", "r²SCAN+rVV10 single point on a slab in our DFT code, with a search for lower electronic states, 2 runs (80 to 101 atoms): 213 to 477 s each on 16 vCPUs (AMD EPYC, Intel Xeon).", "optB88-vdW single point on a slab in our DFT code, with a search for lower electronic states, 2 runs (80 to 101 atoms): 35 to 118 s each on 16 vCPUs (AMD EPYC, Intel Xeon).", "RPBE single point on a slab in our DFT code, with a search for lower electronic states, 2 runs (80 to 101 atoms): 28 to 52 s each on 16 vCPUs (AMD EPYC, Intel Xeon).", "searches for saddles and their ends with a learned potential, and not DFT (101 atoms): 18 s on one shared H100.", "rev-vdW-DF2 force constants of an adsorbate by finite differences in our DFT code, 4 runs (101 atoms): 447 to 1,711 s each on 16 vCPUs (AMD EPYC, Intel Xeon)."]}